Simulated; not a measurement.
{"material": "RhIn on GaAs(001)", "family": "metallic compounds on III–V and II–VI semiconductors", "design": {"semiconductor": "GaAs", "face": "(001)", "contact": "RhIn"}, "name": "RhIn on GaAs(001)", "semiconductor": "GaAs", "semiconductor_face": "(001)", "contact": "RhIn", "contact_structure": "relaxed from COD 1539275", "contact_space_group": "Pm-3m", "spin": "none, so any magnetic order is left out", "terminating_element": null, "segregated_element": null, "method": "Periodic cells of alternating semiconductor and contact, each with two interfaces and its own orientation of the contact, which takes the strain. The learned potential PET-MAD chose each cell's endings and arrangement. Our DFT code then relaxed all but the semiconductor's middle in r²SCAN (PAW, 480 eV). A barrier joins r²SCAN's Fermi level to the bulk's HSE06 band edges through the electrostatic potential in that middle, with spin–orbit coupling in the valence edge. It and the interface energy are means of the cell's two interfaces. The interface energy is against the bulk semiconductor and the strained contact, whose strain energy is the learned potential's, at the chemical potentials given, which are in the middle of any range that is left free, and against the pure element for any added atoms. That with no reservoir has each cell at the potentials that favour it least, of those that the two crystals allow. A relaxation has settled once its forces are under 0.12 eV/Å and the next step promises under 0.03 eV, or once they are under 0.35 eV/Å and two steps have gained under 0.03 eV.", "check_against_measurements": {"summary": "This method failed its comparison with measurements on such contacts. Against 47 published barriers of cleanly laid contacts on III–V crystals, nearly all pure metals and two on an antimony-covered face, it was 0.30 eV off (root mean square), and 0.19 eV too low on average. The difference between two contacts on one crystal was 0.22 eV off, which is worse than the 0.17 eV of predicting none, though the difference between two semiconductors under one metal did beat that. These compounds, the ordered alloys and interface energies are unchecked. So these values are this method's, and aren't known to be a real contact's.", "properties": {}}, "notes": ["arsenic's chemical potential is against its layers as r²SCAN relaxed them, which lie much further apart than in grey arsenic", "every interface is clean and at 0 K; the search lets the outer 3 to 4 Å of each crystal mix, which for a reactive metal can take up most or all of the contact, as that may be only 11 Å thick", "the search is short and can miss the lowest arrangement, and the barriers have no image lowering or band bending", "the k-mesh is shifted to leave out the zone's centre, so states at a band's very edge aren't sampled; a negative barrier means that the Fermi level lies in the band, and its size is rough", "VASP supplied the band edges' small steps from the k-mesh to the true extrema, and the spin–orbit shift"], "caution": "Some of these results are doubtful; see the notes after them.", "electron_barrier_eV": 0.6, "hole_barrier_eV": 0.62, "hse06_band_gap_eV": 1.23, "interface_energy_J_per_m2": 0.92, "interface_energy_with_no_reservoir_J_per_m2": 1.43, "values_are": "means over the cells", "cells_without_a_result": 0, "barrier_standard_error_eV": 0.08, "barrier_standard_error_is": "from the 0.14 eV by which such a contact's cells usually scatter", "chemical_potentials_against_the_elements_eV": {"Ga": -0.45, "As": -0.45, "Rh": -0.52, "In": -0.52}, "cells": [{"contact_face": "(100)", "contact_strains_percent": [-1.1, -1.1], "area_angstrom2": 80.4, "formula": "As45Ga40In40Rh32", "electron_barrier_eV": 0.58, "hole_barrier_eV": 0.64, "interface_energy_J_per_m2": 0.99, "k_mesh": [4, 4, 1], "largest_force_eV_per_angstrom": 0.037, "relaxation_settled": true, "thickest_mixed_layer_angstrom": 0.0, "contact_atoms": 72, "contact_atoms_over_3.6_angstrom_from_the_semiconductors": 56, "structure_from_the_learned_potential": {"lattice_angstrom": [[4.01, 8.019, 0.0], [-8.019, 4.01, 0.0], [1.27, 2.869, 40.514]], "species": ["In", "In", "In", "In", "In", "In", "In", "In", "Rh", "Rh", "Rh", "Rh", "Rh", "Rh", "Rh", "Rh", "In", "In", "In", "In", "In", "In", "In", "In", "As", "As", "As", "As", "As", "Ga", "Ga", "Ga", "Ga", "Ga", "As", "As", "As", "As", "As", "Ga", "Ga", "Ga", "Ga", "Ga", "As", "As", "As", "As", "As", "Ga", "Ga", "Ga", "Ga", "Ga", "As", "As", "As", "As", "As", "Ga", "Ga", "Ga", "Ga", "Ga", "As", "As", "As", "As", "As", "Ga", "Ga", "Ga", "Ga", "Ga", "As", "As", "As", "As", "As", "Ga", "Ga", "Ga", "Ga", "Ga", "As", "As", "As", "As", "As", "Ga", "Ga", "Ga", "Ga", "Ga", "As", "As", "As", "As", "As", "Ga", "Ga", "Ga", "Ga", "Ga", "As", "As", "As", "As", "As", "In", "In", "In", "In", "In", "In", "In", "In", "Rh", "Rh", "Rh", "Rh", "Rh", "Rh", "Rh", "Rh", "In", "In", "In", "In", "In", "In", "In", "In", "Rh", "Rh", "Rh", "Rh", "Rh", "Rh", "Rh", "Rh", "In", "In", "In", "In", "In", "In", "In", "In", "Rh", "Rh", "Rh", "Rh", "Rh", "Rh", "Rh", "Rh"], "cartesian_positions_angstrom": [[-2.376, 7.882, -17.018], [1.644, 5.868, -17.003], [-1.355, 4.842, -17.008], [-5.366, 6.843, -16.996], [0.653, 8.896, -16.984], [-3.365, 10.895, -16.976], [-4.362, 3.849, -16.982], [-0.353, 1.838, -16.958], [-0.37, 6.877, -15.41], [-3.354, 5.834, -15.384], [-4.401, 8.884, -15.341], [0.66, 3.847, -15.35], [-1.343, 9.902, -15.322], [2.625, 7.862, -15.268], [-2.374, 2.863, -15.251], [-6.308, 4.838, -15.226], [-2.378, 7.851, -13.829], [-1.338, 4.88, -13.739], [-3.35, 10.834, -13.719], [-5.363, 6.933, -13.712], [-0.342, 1.862, -13.697], [1.582, 5.883, -13.668], [0.61, 8.806, -13.668], [-4.309, 3.909, -13.478], [-4.089, 6.009, -11.523], [-3.985, 2.073, -11.421], [0.067, 5.209, -11.366], [-3.989, 10.87, -11.158], [-0.013, 1.367, -11.1], [-1.958, 6.032, -10.118], [1.934, 6.068, -9.943], [-1.94, 10.129, -9.922], [-2.083, 1.986, -9.884], [-5.913, 5.956, -9.894], [-2.018, 8.026, -8.624], [-2.008, 4.049, -8.561], [-5.976, 8.024, -8.561], [1.906, 8.017, -8.448], [-5.932, 4.021, -8.398], [0.01, 4.018, -7.144], [-3.992, 8.009, -7.128], [3.997, 8.011, -7.086], [-0.081, 8.008, -7.07], [-3.939, 4.012, -7.029], [-4.011, 1.992, -5.655], [-3.994, 6.031, -5.663], [-4.006, 10.007, -5.685], [-0.004, 2.016, -5.694], [-0.012, 5.996, -5.678], [2.005, 6.015, -4.253], [-2.005, 2.005, -4.253], [-2.005, 6.015, -4.253], [-2.005, 10.024, -4.253], [-6.015, 6.015, -4.253], [2.005, 8.019, -2.835], [-2.005, 4.01, -2.835], [-2.005, 8.019, -2.835], [-6.015, 4.01, -2.835], [2.005, 4.01, -2.835], [-4.01, 8.019, -1.418], [4.01, 8.019, -1.418], [0.0, 4.01, -1.418], [0.0, 8.019, -1.418], [-4.01, 4.01, -1.418], [-4.01, 10.024, 0.0], [0.0, 2.005, 0.0], [0.0, 6.015, 0.0], [-4.01, 2.005, 0.0], [-4.01, 6.015, 0.0], [-2.005, 6.015, 1.418], [-2.005, 10.024, 1.418], [-6.015, 6.015, 1.418], [2.005, 6.015, 1.418], [-2.005, 2.005, 1.418], [-2.005, 8.019, 2.835], [-6.015, 4.01, 2.835], [2.005, 4.01, 2.835], [2.005, 8.019, 2.835], [-2.005, 4.01, 2.835], [0.0, 4.01, 4.253], [0.0, 8.019, 4.253], [-4.01, 4.01, 4.253], [-4.01, 8.019, 4.253], [0.0, 0.0, 4.253], [-0.019, 6.022, 5.672], [-4.02, 2.013, 5.676], [-3.98, 6.009, 5.688], [-4.002, 10.017, 5.693], [-0.01, 2.0, 5.649], [-6.022, 5.943, 7.035], [1.981, 6.012, 7.07], [-2.006, 2.071, 7.066], [-1.994, 10.004, 7.13], [-1.981, 6.044, 7.154], [-6.065, 7.939, 8.408], [1.986, 8.078, 8.441], [-6.011, 3.987, 8.538], [-1.979, 4.037, 8.572], [-2.004, 8.038, 8.643], [-0.049, 0.052, 9.88], [-4.148, 7.963, 9.888], [0.054, 3.904, 9.977], [-4.002, 4.042, 9.977], [0.082, 8.176, 10.0], [-4.725, 10.019, 11.13], [0.779, 5.982, 11.282], [-4.1, 6.068, 11.379], [0.032, 1.86, 11.493], [-3.745, 2.17, 11.496], [-6.042, 5.765, 13.443], [-5.186, 2.708, 13.632], [-2.987, 6.713, 13.649], [-1.127, 0.754, 13.694], [-4.115, 9.74, 13.696], [0.889, 4.72, 13.732], [-2.147, 3.655, 13.72], [-0.036, 7.732, 13.742], [-7.093, 3.779, 15.218], [-5.103, 7.705, 15.236], [-2.091, 8.72, 15.256], [-4.131, 4.712, 15.272], [-0.084, 2.731, 15.336], [-1.096, 5.698, 15.33], [1.932, 6.752, 15.353], [-3.106, 1.708, 15.4], [-6.101, 5.73, 16.944], [-4.087, 9.736, 16.944], [-3.119, 6.72, 16.948], [-5.119, 2.725, 16.955], [0.93, 4.723, 16.98], [-1.07, 0.723, 16.983], [-2.105, 3.721, 16.987], [-0.102, 7.719, 16.994], [1.926, 6.729, 18.619], [-5.099, 7.729, 18.611], [-2.103, 8.728, 18.599], [-1.1, 5.72, 18.615], [-0.083, 2.722, 18.631], [-7.1, 3.721, 18.61], [-4.108, 4.723, 18.619], [-3.1, 1.715, 18.633], [-1.091, 0.714, 20.25], [-4.097, 9.733, 20.241], [-5.107, 2.717, 20.24], [-0.088, 7.726, 20.244], [0.916, 4.722, 20.249], [-6.106, 5.727, 20.245], [-3.098, 6.725, 20.244], [-2.097, 3.722, 20.25], [1.921, 6.713, 21.876], [-5.101, 7.724, 21.881], [-2.093, 8.724, 21.858], [-1.086, 5.721, 21.875], [-0.089, 2.724, 21.89], [-7.11, 3.723, 21.879], [-4.104, 4.729, 21.874], [-3.1, 1.722, 21.87]]}, "structure_relaxed_in_r2scan": {"lattice_angstrom": [[4.01, 8.019, 0.0], [-8.019, 4.01, 0.0], [1.269, 2.868, 40.472]], "species": ["In", "In", "In", "In", "In", "In", "In", "In", "Rh", "Rh", "Rh", "Rh", "Rh", "Rh", "Rh", "Rh", "In", "In", "In", "In", "In", "In", "In", "In", "As", "As", "As", "As", "As", "Ga", "Ga", "Ga", "Ga", "Ga", "As", "As", "As", "As", "As", "Ga", "Ga", "Ga", "Ga", "Ga", "As", "As", "As", "As", "As", "Ga", "Ga", "Ga", "Ga", "Ga", "As", "As", "As", "As", "As", "Ga", "Ga", "Ga", "Ga", "Ga", "As", "As", "As", "As", "As", "Ga", "Ga", "Ga", "Ga", "Ga", "As", "As", "As", "As", "As", "Ga", "Ga", "Ga", "Ga", "Ga", "As", "As", "As", "As", "As", "Ga", "Ga", "Ga", "Ga", "Ga", "As", "As", "As", "As", "As", "Ga", "Ga", "Ga", "Ga", "Ga", "As", "As", "As", "As", "As", "In", "In", "In", "In", "In", "In", "In", "In", "Rh", "Rh", "Rh", "Rh", "Rh", "Rh", "Rh", "Rh", "In", "In", "In", "In", "In", "In", "In", "In", "Rh", "Rh", "Rh", "Rh", "Rh", "Rh", "Rh", "Rh", "In", "In", "In", "In", "In", "In", "In", "In", "Rh", "Rh", "Rh", "Rh", "Rh", "Rh", "Rh", "Rh"], "cartesian_positions_angstrom": [[-2.376, 7.884, -17.007], [1.636, 5.868, -17.001], [-1.356, 4.842, -16.996], [-5.366, 6.845, -16.99], [0.643, 8.894, -16.973], [-3.368, 10.894, -16.964], [-4.359, 3.848, -16.962], [-0.359, 1.837, -16.943], [-0.377, 6.88, -15.416], [-3.359, 5.842, -15.391], [-4.408, 8.894, -15.354], [0.667, 3.833, -15.367], [-1.35, 9.911, -15.322], [2.612, 7.858, -15.285], [-2.378, 2.851, -15.234], [-6.305, 4.833, -15.23], [-2.38, 7.861, -13.811], [-1.338, 4.877, -13.763], [-3.371, 10.832, -13.727], [-5.351, 6.933, -13.717], [-0.332, 1.85, -13.712], [1.564, 5.878, -13.69], [0.599, 8.814, -13.679], [-4.312, 3.91, -13.462], [-4.103, 6.013, -11.502], [-3.987, 2.048, -11.409], [0.071, 5.204, -11.36], [-3.979, 10.884, -11.152], [-0.017, 1.371, -11.097], [-1.947, 6.048, -10.128], [1.946, 6.075, -9.944], [-1.942, 10.124, -9.91], [-2.078, 1.988, -9.873], [-5.923, 5.952, -9.882], [-2.027, 8.028, -8.609], [-2.005, 4.064, -8.562], [-5.98, 8.029, -8.553], [1.91, 8.018, -8.437], [-5.931, 4.016, -8.385], [0.008, 4.029, -7.145], [-3.998, 8.004, -7.122], [4.0, 8.008, -7.086], [-0.086, 8.012, -7.069], [-3.93, 4.018, -7.031], [-4.01, 1.996, -5.653], [-3.994, 6.032, -5.654], [-4.007, 10.006, -5.68], [-0.002, 2.021, -5.694], [-0.014, 6.002, -5.67], [2.005, 6.015, -4.253], [-2.005, 2.005, -4.253], [-2.005, 6.015, -4.253], [-2.005, 10.024, -4.253], [-6.015, 6.015, -4.253], [2.005, 8.019, -2.835], [-2.005, 4.01, -2.835], [-2.005, 8.019, -2.835], [-6.015, 4.01, -2.835], [2.005, 4.01, -2.835], [-4.01, 8.019, -1.418], [4.01, 8.019, -1.418], [0.0, 4.01, -1.418], [0.0, 8.019, -1.418], [-4.01, 4.01, -1.418], [-4.01, 10.024, 0.0], [0.0, 2.005, 0.0], [0.0, 6.015, 0.0], [-4.01, 2.005, 0.0], [-4.01, 6.015, 0.0], [-2.005, 6.015, 1.418], [-2.005, 10.024, 1.418], [-6.015, 6.015, 1.418], [2.005, 6.015, 1.418], [-2.005, 2.005, 1.418], [-2.005, 8.019, 2.835], [-6.015, 4.01, 2.835], [2.005, 4.01, 2.835], [2.005, 8.019, 2.835], [-2.005, 4.01, 2.835], [0.0, 4.01, 4.253], [0.0, 8.019, 4.253], [-4.01, 4.01, 4.253], [-4.01, 8.019, 4.253], [0.0, 0.0, 4.253], [-0.018, 6.023, 5.668], [-4.019, 2.012, 5.67], [-3.977, 6.006, 5.678], [-3.998, 10.018, 5.692], [-0.011, 1.999, 5.644], [-6.019, 5.927, 7.024], [1.982, 6.009, 7.075], [-2.006, 2.071, 7.068], [-1.987, 10.0, 7.132], [-1.98, 6.042, 7.148], [-6.058, 7.925, 8.381], [1.989, 8.076, 8.438], [-6.001, 3.985, 8.529], [-1.969, 4.038, 8.558], [-1.992, 8.029, 8.63], [-0.041, 0.039, 9.877], [-4.137, 7.954, 9.864], [0.074, 3.895, 9.956], [-3.986, 4.045, 9.97], [0.094, 8.163, 10.01], [-4.708, 10.0, 11.119], [0.809, 5.948, 11.259], [-4.112, 6.07, 11.372], [0.027, 1.859, 11.48], [-3.753, 2.167, 11.478], [-6.055, 5.76, 13.44], [-5.166, 2.7, 13.647], [-3.0, 6.709, 13.654], [-1.138, 0.766, 13.708], [-4.134, 9.752, 13.71], [0.873, 4.736, 13.74], [-2.135, 3.675, 13.737], [-0.045, 7.735, 13.778], [-7.109, 3.78, 15.211], [-5.118, 7.705, 15.233], [-2.114, 8.716, 15.255], [-4.134, 4.719, 15.272], [-0.086, 2.738, 15.351], [-1.102, 5.714, 15.355], [1.927, 6.754, 15.383], [-3.107, 1.718, 15.419], [-6.107, 5.727, 16.932], [-4.087, 9.736, 16.942], [-3.126, 6.725, 16.942], [-5.128, 2.726, 16.944], [0.924, 4.724, 16.983], [-1.074, 0.727, 16.988], [-2.112, 3.724, 16.991], [-0.11, 7.73, 17.001], [1.924, 6.726, 18.601], [-5.103, 7.729, 18.591], [-2.113, 8.731, 18.578], [-1.109, 5.724, 18.594], [-0.084, 2.726, 18.616], [-7.101, 3.723, 18.58], [-4.119, 4.726, 18.591], [-3.106, 1.721, 18.617], [-1.094, 0.715, 20.235], [-4.097, 9.736, 20.226], [-5.114, 2.719, 20.221], [-0.093, 7.727, 20.228], [0.908, 4.724, 20.236], [-6.111, 5.724, 20.232], [-3.1, 6.726, 20.227], [-2.102, 3.726, 20.238], [1.914, 6.708, 21.861], [-5.105, 7.722, 21.871], [-2.096, 8.722, 21.851], [-1.09, 5.721, 21.876], [-0.091, 2.729, 21.887], [-7.112, 3.726, 21.87], [-4.11, 4.735, 21.864], [-3.108, 1.725, 21.85]]}}, {"contact_face": "(110)", "contact_strains_percent": [-1.1, -6.7], "area_angstrom2": 80.4, "formula": "As35Ga41In36Rh35", "electron_barrier_eV": 0.55, "hole_barrier_eV": 0.67, "interface_energy_J_per_m2": 0.86, "rough_electron_barriers_at_the_semiconductors_upper_and_lower_faces_from_the_field_in_its_middle_eV": [0.68, 0.43], "k_mesh": [4, 4, 1], "largest_force_eV_per_angstrom": 0.113, "relaxation_settled": true, "thickest_mixed_layer_angstrom": 0.0, "contact_atoms": 71, "contact_atoms_over_3.6_angstrom_from_the_semiconductors": 48, "structure_from_the_learned_potential": {"lattice_angstrom": [[4.01, 8.019, 0.0], [-8.019, 4.01, 0.0], [-3.649, -0.671, 36.331]], "species": ["In", "In", "In", "In", "In", "In", "Rh", "Rh", "Rh", "Rh", "Rh", "Rh", "Rh", "In", "In", "Rh", "In", "In", "Rh", "In", "In", "Rh", "Rh", "Rh", "Ga", "Ga", "Ga", "Ga", "Ga", "Ga", "As", "As", "As", "As", "As", "Ga", "Ga", "Ga", "Ga", "Ga", "As", "As", "As", "As", "As", "Ga", "Ga", "Ga", "Ga", "Ga", "As", "As", "As", "As", "As", "Ga", "Ga", "Ga", "Ga", "Ga", "As", "As", "As", "As", "As", "Ga", "Ga", "Ga", "Ga", "Ga", "As", "As", "As", "As", "As", "Ga", "Ga", "Ga", "Ga", "Ga", "As", "As", "As", "As", "As", "Ga", "Ga", "Ga", "Ga", "Ga", "As", "As", "As", "As", "As", "Ga", "Ga", "Ga", "Ga", "Ga", "Rh", "In", "In", "In", "In", "In", "In", "Rh", "Rh", "Rh", "Rh", "Rh", "Rh", "Rh", "Rh", "Rh", "Rh", "In", "In", "In", "In", "In", "In", "In", "In", "In", "In", "In", "In", "Rh", "Rh", "Rh", "Rh", "Rh", "Rh", "In", "In", "In", "In", "In", "In", "Rh", "Rh", "Rh", "Rh", "Rh", "Rh"], "cartesian_positions_angstrom": [[0.599, 2.646, -14.708], [-4.703, 5.333, -14.703], [-0.045, 8.0, -14.669], [-2.728, 9.353, -14.651], [2.635, 6.652, -14.644], [-2.055, 3.992, -14.63], [-4.385, 2.661, -14.758], [0.282, 5.316, -14.721], [-5.062, 8.003, -14.724], [-7.061, 3.99, -14.754], [-2.378, 6.688, -14.709], [-1.726, 1.295, -14.739], [-6.06, 5.996, -12.424], [-3.076, 2.037, -12.378], [-1.027, 5.948, -12.353], [-1.376, 8.746, -12.269], [-5.685, 3.393, -12.354], [1.584, 4.589, -12.321], [1.291, 7.253, -12.25], [-3.733, 7.385, -12.307], [-0.364, 0.61, -12.313], [-0.733, 3.226, -12.21], [-3.371, 4.768, -12.178], [-4.049, 10.011, -12.008], [-0.041, 8.004, -10.343], [-2.516, 9.768, -10.094], [2.464, 6.254, -10.083], [-5.946, 5.979, -10.051], [-1.38, 2.404, -10.0], [-2.74, 5.609, -9.961], [2.041, 4.089, -8.659], [-6.042, 3.894, -8.65], [2.065, 8.226, -8.625], [-2.072, 7.807, -8.618], [-2.0, 4.008, -8.312], [0.002, 8.017, -7.126], [-7.955, 4.04, -7.098], [-4.086, 7.992, -7.085], [-4.121, 3.936, -7.078], [0.122, 4.064, -7.083], [-4.036, 1.963, -5.669], [-4.03, 5.98, -5.69], [-4.009, 10.026, -5.701], [0.022, 2.031, -5.687], [0.029, 6.044, -5.675], [2.005, 6.015, -4.253], [-2.005, 2.005, -4.253], [-2.005, 6.015, -4.253], [-2.005, 10.024, -4.253], [-6.015, 6.015, -4.253], [2.005, 8.019, -2.835], [-2.005, 4.01, -2.835], [-2.005, 8.019, -2.835], [-6.015, 4.01, -2.835], [2.005, 4.01, -2.835], [-4.01, 8.019, -1.418], [4.01, 8.019, -1.418], [0.0, 4.01, -1.418], [0.0, 8.019, -1.418], [-4.01, 4.01, -1.418], [-4.01, 10.024, 0.0], [0.0, 2.005, 0.0], [0.0, 6.015, 0.0], [-4.01, 2.005, 0.0], [-4.01, 6.015, 0.0], [-2.005, 6.015, 1.418], [-2.005, 10.024, 1.418], [-6.015, 6.015, 1.418], [2.005, 6.015, 1.418], [-2.005, 2.005, 1.418], [-2.005, 8.019, 2.835], [-6.015, 4.01, 2.835], [2.005, 4.01, 2.835], [2.005, 8.019, 2.835], [-2.005, 4.01, 2.835], [0.0, 4.01, 4.253], [0.0, 8.019, 4.253], [-4.01, 4.01, 4.253], [-4.01, 8.019, 4.253], [0.0, 0.0, 4.253], [-0.018, 6.018, 5.653], [-3.995, 2.001, 5.653], [-4.022, 6.016, 5.682], [-4.011, 10.024, 5.719], [0.011, 2.003, 5.683], [-2.006, 6.041, 7.073], [-2.007, 1.984, 7.074], [1.939, 6.004, 7.103], [-6.015, 6.018, 7.118], [-1.943, 10.041, 7.102], [-2.006, 4.012, 8.473], [-1.95, 8.031, 8.553], [1.946, 8.012, 8.555], [1.961, 3.999, 8.583], [-5.975, 4.025, 8.583], [-3.982, 8.669, 9.788], [-4.042, 11.392, 9.789], [-0.096, 3.671, 9.997], [-3.917, 4.349, 9.995], [-0.005, 8.023, 10.15], [-4.017, 10.029, 11.859], [-1.06, 5.975, 12.154], [-2.968, 2.053, 12.152], [-3.731, 7.296, 12.225], [-0.303, 0.732, 12.222], [1.677, 4.696, 12.248], [-5.704, 3.334, 12.244], [1.268, 7.376, 12.229], [-1.284, 8.672, 12.227], [-0.602, 3.352, 12.3], [-3.421, 4.678, 12.302], [-2.367, 6.673, 14.589], [-5.014, 8.038, 14.623], [-7.037, 3.99, 14.612], [-1.665, 1.344, 14.581], [0.323, 5.336, 14.637], [-4.355, 2.683, 14.629], [2.671, 6.682, 14.51], [-2.694, 9.354, 14.509], [0.694, 2.662, 14.584], [-4.726, 5.358, 14.585], [-0.012, 8.019, 14.544], [-2.015, 4.009, 14.622], [-3.69, 7.343, 16.945], [-5.697, 3.331, 16.945], [1.658, 4.671, 16.954], [-0.347, 0.658, 16.93], [-1.019, 6.008, 16.945], [-3.021, 1.995, 16.931], [-6.028, 6.005, 16.962], [-4.023, 10.014, 16.909], [-0.68, 3.333, 16.965], [1.324, 7.343, 16.891], [-3.357, 4.672, 16.967], [-1.354, 8.678, 16.892], [-4.698, 5.331, 19.297], [-2.688, 9.337, 19.258], [0.652, 2.657, 19.292], [2.655, 6.667, 19.249], [-2.023, 3.992, 19.289], [-0.02, 8.002, 19.252], [-7.032, 3.989, 19.296], [-5.029, 8.007, 19.301], [-1.69, 1.317, 19.259], [0.316, 5.331, 19.313], [-4.366, 2.656, 19.29], [-2.355, 6.664, 19.297]]}, "structure_relaxed_in_r2scan": {"lattice_angstrom": [[4.01, 8.019, 0.0], [-8.019, 4.01, 0.0], [-3.666, -0.713, 36.327]], "species": ["In", "In", "In", "In", "In", "In", "Rh", "Rh", "Rh", "Rh", "Rh", "Rh", "Rh", "In", "In", "Rh", "In", "In", "Rh", "In", "In", "Rh", "Rh", "Rh", "Ga", "Ga", "Ga", "Ga", "Ga", "Ga", "As", "As", "As", "As", "As", "Ga", "Ga", "Ga", "Ga", "Ga", "As", "As", "As", "As", "As", "Ga", "Ga", "Ga", "Ga", "Ga", "As", "As", "As", "As", "As", "Ga", "Ga", "Ga", "Ga", "Ga", "As", "As", "As", "As", "As", "Ga", "Ga", "Ga", "Ga", "Ga", "As", "As", "As", "As", "As", "Ga", "Ga", "Ga", "Ga", "Ga", "As", "As", "As", "As", "As", "Ga", "Ga", "Ga", "Ga", "Ga", "As", "As", "As", "As", "As", "Ga", "Ga", "Ga", "Ga", "Ga", "Rh", "In", "In", "In", "In", "In", "In", "Rh", "Rh", "Rh", "Rh", "Rh", "Rh", "Rh", "Rh", "Rh", "Rh", "In", "In", "In", "In", "In", "In", "In", "In", "In", "In", "In", "In", "Rh", "Rh", "Rh", "Rh", "Rh", "Rh", "In", "In", "In", "In", "In", "In", "Rh", "Rh", "Rh", "Rh", "Rh", "Rh"], "cartesian_positions_angstrom": [[0.589, 2.661, -14.704], [-4.697, 5.344, -14.69], [-0.042, 8.009, -14.663], [-2.731, 9.367, -14.653], [2.631, 6.659, -14.644], [-2.057, 4.0, -14.619], [-4.388, 2.673, -14.76], [0.277, 5.325, -14.736], [-5.063, 8.013, -14.732], [-7.066, 4.002, -14.759], [-2.378, 6.7, -14.698], [-1.727, 1.303, -14.735], [-6.072, 5.995, -12.445], [-3.083, 2.038, -12.388], [-1.034, 5.943, -12.374], [-1.386, 8.748, -12.299], [-5.69, 3.391, -12.365], [1.574, 4.59, -12.33], [1.286, 7.245, -12.269], [-3.739, 7.383, -12.302], [-0.375, 0.61, -12.303], [-0.746, 3.214, -12.193], [-3.381, 4.778, -12.141], [-4.053, 10.011, -12.007], [-0.065, 7.99, -10.397], [-2.499, 9.754, -10.106], [2.439, 6.269, -10.093], [-5.938, 5.973, -10.056], [-1.423, 2.392, -9.99], [-2.681, 5.632, -9.948], [2.036, 4.097, -8.655], [-6.035, 3.884, -8.642], [2.063, 8.208, -8.588], [-2.064, 7.828, -8.578], [-2.0, 4.009, -8.287], [0.007, 8.017, -7.115], [-7.953, 4.039, -7.092], [-4.09, 7.994, -7.079], [-4.117, 3.939, -7.069], [0.12, 4.06, -7.075], [-4.03, 1.969, -5.656], [-4.034, 5.98, -5.678], [-4.009, 10.028, -5.69], [0.026, 2.031, -5.675], [0.024, 6.038, -5.664], [2.005, 6.015, -4.253], [-2.005, 2.005, -4.253], [-2.005, 6.015, -4.253], [-2.005, 10.024, -4.253], [-6.015, 6.015, -4.253], [2.005, 8.019, -2.835], [-2.005, 4.01, -2.835], [-2.005, 8.019, -2.835], [-6.015, 4.01, -2.835], [2.005, 4.01, -2.835], [-4.01, 8.019, -1.418], [4.01, 8.019, -1.418], [0.0, 4.01, -1.418], [0.0, 8.019, -1.418], [-4.01, 4.01, -1.418], [-4.01, 10.024, 0.0], [0.0, 2.005, 0.0], [0.0, 6.015, 0.0], [-4.01, 2.005, 0.0], [-4.01, 6.015, 0.0], [-2.005, 6.015, 1.418], [-2.005, 10.024, 1.418], [-6.015, 6.015, 1.418], [2.005, 6.015, 1.418], [-2.005, 2.005, 1.418], [-2.005, 8.019, 2.835], [-6.015, 4.01, 2.835], [2.005, 4.01, 2.835], [2.005, 8.019, 2.835], [-2.005, 4.01, 2.835], [0.0, 4.01, 4.253], [0.0, 8.019, 4.253], [-4.01, 4.01, 4.253], [-4.01, 8.019, 4.253], [0.0, 0.0, 4.253], [-0.014, 6.015, 5.641], [-3.998, 2.005, 5.641], [-4.023, 6.014, 5.673], [-4.011, 10.025, 5.711], [0.012, 2.006, 5.674], [-2.002, 6.039, 7.063], [-2.01, 1.986, 7.063], [1.943, 6.011, 7.102], [-6.014, 6.019, 7.116], [-1.945, 10.032, 7.102], [-2.006, 4.012, 8.465], [-1.94, 8.017, 8.53], [1.934, 8.028, 8.528], [1.964, 4.007, 8.564], [-5.976, 4.02, 8.56], [-3.97, 8.635, 9.793], [-4.051, 11.43, 9.787], [-0.089, 3.646, 10.001], [-3.924, 4.383, 9.998], [-0.002, 8.026, 10.152], [-4.011, 10.04, 11.822], [-1.048, 5.98, 12.149], [-2.974, 2.058, 12.149], [-3.735, 7.31, 12.221], [-0.293, 0.729, 12.219], [1.686, 4.704, 12.242], [-5.706, 3.337, 12.237], [1.27, 7.381, 12.242], [-1.282, 8.679, 12.235], [-0.602, 3.348, 12.322], [-3.42, 4.692, 12.319], [-2.37, 6.677, 14.578], [-5.01, 8.047, 14.643], [-7.039, 3.99, 14.635], [-1.657, 1.352, 14.582], [0.327, 5.333, 14.648], [-4.351, 2.698, 14.638], [2.675, 6.685, 14.498], [-2.695, 9.36, 14.494], [0.708, 2.657, 14.569], [-4.737, 5.371, 14.567], [-0.01, 8.024, 14.538], [-2.013, 4.015, 14.6], [-3.694, 7.341, 16.947], [-5.702, 3.332, 16.949], [1.659, 4.662, 16.956], [-0.349, 0.655, 16.942], [-1.022, 6.014, 16.937], [-3.023, 1.992, 16.936], [-6.032, 5.997, 16.953], [-4.026, 10.013, 16.903], [-0.687, 3.334, 16.952], [1.324, 7.337, 16.88], [-3.354, 4.673, 16.944], [-1.357, 8.686, 16.865], [-4.708, 5.323, 19.286], [-2.699, 9.324, 19.253], [0.647, 2.64, 19.28], [2.651, 6.653, 19.243], [-2.034, 3.983, 19.279], [-0.032, 7.994, 19.238], [-7.042, 3.97, 19.314], [-5.042, 7.99, 19.308], [-1.7, 1.303, 19.271], [0.307, 5.322, 19.296], [-4.375, 2.648, 19.28], [-2.358, 6.661, 19.285]]}}, {"contact_face": "(100)", "contact_strains_percent": [-6.7, -6.7], "area_angstrom2": 80.4, "formula": "As44Ga41In37Rh45", "electron_barrier_eV": 0.67, "hole_barrier_eV": 0.56, "interface_energy_J_per_m2": 0.91, "rough_electron_barriers_at_the_semiconductors_upper_and_lower_faces_from_the_field_in_its_middle_eV": [0.6, 0.74], "k_mesh": [4, 4, 1], "largest_force_eV_per_angstrom": 0.082, "relaxation_settled": true, "thickest_mixed_layer_angstrom": 0.7, "contact_atoms": 82, "contact_atoms_over_3.6_angstrom_from_the_semiconductors": 47, "structure_from_the_learned_potential": {"lattice_angstrom": [[4.01, 8.019, 0.0], [-8.019, 4.01, 0.0], [1.399, -4.478, 39.605]], "species": ["In", "In", "In", "In", "In", "In", "In", "In", "In", "Rh", "Rh", "Rh", "Rh", "Rh", "Rh", "Rh", "Rh", "Rh", "As", "As", "As", "As", "Ga", "Ga", "As", "In", "Ga", "Ga", "As", "As", "As", "As", "As", "Ga", "Ga", "Ga", "Ga", "Ga", "As", "As", "As", "As", "As", "Ga", "Ga", "Ga", "Ga", "Ga", "As", "As", "As", "As", "As", "Ga", "Ga", "Ga", "Ga", "Ga", "As", "As", "As", "As", "As", "Ga", "Ga", "Ga", "Ga", "Ga", "As", "As", "As", "As", "As", "Ga", "Ga", "Ga", "Ga", "Ga", "As", "As", "As", "As", "As", "Ga", "Ga", "Ga", "Ga", "Ga", "As", "As", "As", "As", "As", "Ga", "Ga", "Ga", "Ga", "Ga", "Ga", "Ga", "As", "As", "As", "As", "Rh", "Rh", "Rh", "Rh", "Rh", "Rh", "Rh", "Rh", "Rh", "In", "In", "In", "In", "In", "In", "In", "In", "In", "Rh", "Rh", "Rh", "Rh", "Rh", "Rh", "Rh", "Rh", "Rh", "In", "In", "In", "In", "In", "In", "In", "In", "In", "Rh", "Rh", "Rh", "Rh", "Rh", "Rh", "Rh", "Rh", "Rh", "In", "In", "In", "In", "In", "In", "In", "In", "In", "Rh", "Rh", "Rh", "Rh", "Rh", "Rh", "Rh", "Rh", "Rh"], "cartesian_positions_angstrom": [[-0.515, 0.888, -14.568], [-4.514, 6.265, -14.541], [-3.199, 2.237, -14.552], [-0.523, 7.584, -14.5], [-1.86, 4.948, -14.499], [-3.189, 8.931, -14.475], [2.17, 6.257, -14.464], [-5.874, 3.569, -14.456], [0.841, 3.592, -14.457], [-1.237, 2.894, -12.725], [-6.536, 5.567, -12.634], [-5.114, 8.259, -12.608], [0.141, 5.609, -12.606], [1.494, 8.292, -12.595], [-3.866, 4.278, -12.47], [-1.222, 9.502, -12.43], [-3.924, 10.967, -12.387], [-2.519, 6.93, -12.37], [-4.621, 6.277, -11.298], [-3.205, 2.249, -11.31], [-0.466, 1.087, -11.287], [-0.466, 7.489, -11.142], [-1.688, 4.79, -11.118], [-5.886, 3.564, -11.106], [-3.17, 8.961, -11.036], [2.037, 6.001, -10.664], [-1.866, 1.888, -9.247], [-5.813, 6.102, -9.193], [-2.082, 7.742, -8.639], [-1.886, 4.224, -8.611], [-6.0, 3.809, -8.593], [1.988, 4.296, -8.442], [1.931, 7.699, -8.429], [-3.944, 4.023, -7.164], [-0.173, 8.019, -7.142], [-3.933, 8.049, -7.11], [3.97, 7.943, -7.085], [0.01, 4.102, -7.031], [-3.998, 2.01, -5.721], [-4.017, 6.017, -5.699], [-3.988, 10.0, -5.636], [0.002, 2.001, -5.72], [-0.023, 6.071, -5.623], [2.005, 6.015, -4.253], [-2.005, 2.005, -4.253], [-2.005, 6.015, -4.253], [-2.005, 10.024, -4.253], [-6.015, 6.015, -4.253], [2.005, 8.019, -2.835], [-2.005, 4.01, -2.835], [-2.005, 8.019, -2.835], [-6.015, 4.01, -2.835], [2.005, 4.01, -2.835], [-4.01, 8.019, -1.418], [4.01, 8.019, -1.418], [0.0, 4.01, -1.418], [0.0, 8.019, -1.418], [-4.01, 4.01, -1.418], [-4.01, 10.024, 0.0], [0.0, 2.005, 0.0], [0.0, 6.015, 0.0], [-4.01, 2.005, 0.0], [-4.01, 6.015, 0.0], [-2.005, 6.015, 1.418], [-2.005, 10.024, 1.418], [-6.015, 6.015, 1.418], [2.005, 6.015, 1.418], [-2.005, 2.005, 1.418], [-2.005, 8.019, 2.835], [-6.015, 4.01, 2.835], [2.005, 4.01, 2.835], [2.005, 8.019, 2.835], [-2.005, 4.01, 2.835], [0.0, 4.01, 4.253], [0.0, 8.019, 4.253], [-4.01, 4.01, 4.253], [-4.01, 8.019, 4.253], [0.0, 0.0, 4.253], [0.005, 6.043, 5.722], [-3.978, 2.005, 5.708], [-4.051, 6.005, 5.69], [-4.084, 10.0, 5.64], [0.031, 2.011, 5.648], [-2.072, 10.048, 6.983], [-2.046, 6.101, 7.088], [-1.906, 1.997, 7.11], [-6.058, 6.055, 7.154], [1.996, 5.857, 7.202], [2.401, 7.99, 8.516], [-1.794, 4.119, 8.513], [-2.218, 8.156, 8.512], [-6.294, 3.897, 8.512], [-5.883, 7.891, 8.705], [-4.045, 4.191, 9.306], [0.107, 8.229, 9.154], [0.866, 3.2, 10.795], [-0.533, 0.401, 10.887], [-3.022, 8.5, 10.945], [-5.975, 3.144, 11.001], [-1.662, 4.443, 10.996], [2.247, 5.757, 11.072], [-4.483, 5.95, 11.005], [-3.203, 1.744, 11.097], [-0.426, 7.066, 11.261], [-1.129, 2.402, 12.258], [-6.491, 5.239, 12.288], [-3.855, 3.82, 12.166], [-3.839, 10.477, 12.384], [-2.483, 6.43, 12.37], [-5.084, 7.837, 12.451], [0.284, 5.084, 12.462], [-1.105, 9.137, 12.513], [1.529, 7.784, 12.564], [-1.802, 4.431, 14.331], [0.885, 3.098, 14.35], [-0.43, 0.459, 14.351], [-5.795, 3.148, 14.336], [-3.129, 8.46, 14.382], [-4.464, 5.772, 14.369], [-3.114, 1.806, 14.404], [2.236, 5.782, 14.435], [-0.46, 7.119, 14.456], [-6.464, 5.12, 16.132], [-3.792, 3.79, 16.146], [-1.114, 2.453, 16.149], [-3.775, 10.48, 16.144], [-1.127, 9.152, 16.138], [1.573, 7.804, 16.143], [-5.125, 7.776, 16.142], [-2.466, 6.438, 16.147], [0.208, 5.094, 16.14], [0.889, 3.113, 17.957], [-4.463, 5.788, 17.964], [-1.787, 4.45, 17.96], [-0.449, 0.443, 17.954], [-5.798, 3.118, 17.957], [-3.125, 1.777, 17.953], [2.224, 5.787, 17.942], [-3.124, 8.462, 17.944], [-0.449, 7.126, 17.941], [-6.468, 5.116, 19.741], [-3.795, 3.779, 19.737], [-1.119, 2.442, 19.744], [-3.794, 10.464, 19.744], [-1.121, 9.126, 19.74], [1.554, 7.787, 19.739], [-5.127, 7.799, 19.743], [-2.451, 6.461, 19.74], [0.223, 5.124, 19.738], [0.885, 3.115, 21.525], [-4.462, 5.785, 21.523], [-1.788, 4.45, 21.516], [-0.452, 0.441, 21.533], [-5.796, 3.114, 21.538], [-3.127, 1.779, 21.524], [2.221, 5.787, 21.539], [-3.125, 8.464, 21.531], [-0.45, 7.125, 21.532], [-6.46, 5.118, 23.338], [-3.791, 3.794, 23.336], [-1.119, 2.453, 23.329], [-3.784, 10.48, 23.341], [-1.115, 9.127, 23.338], [1.545, 7.794, 23.338], [-5.134, 7.772, 23.324], [-2.451, 6.442, 23.318], [0.199, 5.118, 23.348]]}, "structure_relaxed_in_r2scan": {"lattice_angstrom": [[4.01, 8.019, 0.0], [-8.019, 4.01, 0.0], [1.409, -4.488, 39.592]], "species": ["In", "In", "In", "In", "In", "In", "In", "In", "In", "Rh", "Rh", "Rh", "Rh", "Rh", "Rh", "Rh", "Rh", "Rh", "As", "As", "As", "As", "Ga", "Ga", "As", "In", "Ga", "Ga", "As", "As", "As", "As", "As", "Ga", "Ga", "Ga", "Ga", "Ga", "As", "As", "As", "As", "As", "Ga", "Ga", "Ga", "Ga", "Ga", "As", "As", "As", "As", "As", "Ga", "Ga", "Ga", "Ga", "Ga", "As", "As", "As", "As", "As", "Ga", "Ga", "Ga", "Ga", "Ga", "As", "As", "As", "As", "As", "Ga", "Ga", "Ga", "Ga", "Ga", "As", "As", "As", "As", "As", "Ga", "Ga", "Ga", "Ga", "Ga", "As", "As", "As", "As", "As", "Ga", "Ga", "Ga", "Ga", "Ga", "Ga", "Ga", "As", "As", "As", "As", "Rh", "Rh", "Rh", "Rh", "Rh", "Rh", "Rh", "Rh", "Rh", "In", "In", "In", "In", "In", "In", "In", "In", "In", "Rh", "Rh", "Rh", "Rh", "Rh", "Rh", "Rh", "Rh", "Rh", "In", "In", "In", "In", "In", "In", "In", "In", "In", "Rh", "Rh", "Rh", "Rh", "Rh", "Rh", "Rh", "Rh", "Rh", "In", "In", "In", "In", "In", "In", "In", "In", "In", "Rh", "Rh", "Rh", "Rh", "Rh", "Rh", "Rh", "Rh", "Rh"], "cartesian_positions_angstrom": [[-0.527, 0.886, -14.555], [-4.518, 6.273, -14.532], [-3.217, 2.245, -14.536], [-0.529, 7.59, -14.483], [-1.866, 4.969, -14.497], [-3.2, 8.946, -14.471], [2.16, 6.269, -14.465], [-5.884, 3.573, -14.468], [0.831, 3.62, -14.432], [-1.245, 2.908, -12.761], [-6.54, 5.565, -12.66], [-5.118, 8.27, -12.617], [0.149, 5.643, -12.576], [1.478, 8.312, -12.607], [-3.876, 4.282, -12.488], [-1.252, 9.533, -12.462], [-3.961, 10.975, -12.378], [-2.536, 6.927, -12.378], [-4.637, 6.271, -11.31], [-3.24, 2.267, -11.313], [-0.47, 1.115, -11.296], [-0.477, 7.534, -11.111], [-1.689, 4.802, -11.136], [-5.906, 3.554, -11.122], [-3.205, 8.98, -11.02], [2.023, 5.986, -10.635], [-1.874, 1.871, -9.271], [-5.752, 6.104, -9.175], [-2.051, 7.621, -8.604], [-1.883, 4.201, -8.617], [-5.998, 3.811, -8.597], [1.994, 4.28, -8.412], [1.927, 7.706, -8.406], [-3.932, 4.009, -7.163], [-0.168, 7.988, -7.116], [-3.905, 8.072, -7.111], [3.972, 7.957, -7.088], [0.005, 4.091, -7.026], [-4.0, 2.001, -5.71], [-4.013, 6.017, -5.7], [-3.988, 10.017, -5.629], [0.002, 2.003, -5.706], [-0.016, 6.053, -5.603], [2.005, 6.015, -4.253], [-2.005, 2.005, -4.253], [-2.005, 6.015, -4.253], [-2.005, 10.024, -4.253], [-6.015, 6.015, -4.253], [2.005, 8.019, -2.835], [-2.005, 4.01, -2.835], [-2.005, 8.019, -2.835], [-6.015, 4.01, -2.835], [2.005, 4.01, -2.835], [-4.01, 8.019, -1.418], [4.01, 8.019, -1.418], [0.0, 4.01, -1.418], [0.0, 8.019, -1.418], [-4.01, 4.01, -1.418], [-4.01, 10.024, 0.0], [0.0, 2.005, 0.0], [0.0, 6.015, 0.0], [-4.01, 2.005, 0.0], [-4.01, 6.015, 0.0], [-2.005, 6.015, 1.418], [-2.005, 10.024, 1.418], [-6.015, 6.015, 1.418], [2.005, 6.015, 1.418], [-2.005, 2.005, 1.418], [-2.005, 8.019, 2.835], [-6.015, 4.01, 2.835], [2.005, 4.01, 2.835], [2.005, 8.019, 2.835], [-2.005, 4.01, 2.835], [0.0, 4.01, 4.253], [0.0, 8.019, 4.253], [-4.01, 4.01, 4.253], [-4.01, 8.019, 4.253], [0.0, 0.0, 4.253], [0.006, 6.042, 5.702], [-3.977, 2.003, 5.697], [-4.048, 6.008, 5.684], [-4.084, 10.004, 5.635], [0.032, 2.012, 5.644], [-2.064, 10.038, 6.974], [-2.038, 6.098, 7.077], [-1.911, 1.98, 7.104], [-6.05, 6.061, 7.154], [1.992, 5.853, 7.192], [2.383, 7.983, 8.513], [-1.786, 4.11, 8.494], [-2.217, 8.146, 8.501], [-6.26, 3.905, 8.479], [-5.894, 7.905, 8.712], [-4.028, 4.161, 9.314], [0.096, 8.183, 9.169], [0.866, 3.187, 10.822], [-0.529, 0.412, 10.913], [-3.036, 8.502, 10.954], [-5.981, 3.141, 10.992], [-1.662, 4.449, 10.984], [2.23, 5.794, 11.058], [-4.49, 5.925, 10.989], [-3.204, 1.75, 11.091], [-0.435, 7.052, 11.272], [-1.144, 2.414, 12.255], [-6.49, 5.228, 12.298], [-3.856, 3.812, 12.17], [-3.836, 10.478, 12.372], [-2.501, 6.426, 12.35], [-5.089, 7.841, 12.425], [0.276, 5.062, 12.471], [-1.112, 9.137, 12.527], [1.536, 7.779, 12.585], [-1.802, 4.433, 14.345], [0.873, 3.098, 14.355], [-0.43, 0.463, 14.356], [-5.798, 3.144, 14.335], [-3.133, 8.462, 14.384], [-4.461, 5.769, 14.354], [-3.114, 1.816, 14.399], [2.234, 5.777, 14.421], [-0.469, 7.114, 14.445], [-6.462, 5.119, 16.145], [-3.797, 3.791, 16.169], [-1.121, 2.452, 16.177], [-3.78, 10.478, 16.15], [-1.125, 9.145, 16.137], [1.566, 7.804, 16.135], [-5.13, 7.775, 16.138], [-2.467, 6.447, 16.16], [0.208, 5.104, 16.152], [0.886, 3.118, 17.968], [-4.462, 5.794, 17.974], [-1.787, 4.454, 17.974], [-0.453, 0.438, 17.964], [-5.802, 3.11, 17.965], [-3.127, 1.772, 17.971], [2.225, 5.788, 17.951], [-3.127, 8.466, 17.96], [-0.448, 7.129, 17.956], [-6.467, 5.115, 19.727], [-3.8, 3.781, 19.731], [-1.118, 2.443, 19.749], [-3.794, 10.466, 19.757], [-1.124, 9.126, 19.745], [1.554, 7.786, 19.742], [-5.13, 7.801, 19.742], [-2.452, 6.465, 19.742], [0.221, 5.128, 19.745], [0.887, 3.11, 21.516], [-4.465, 5.787, 21.51], [-1.791, 4.451, 21.504], [-0.448, 0.443, 21.524], [-5.798, 3.115, 21.531], [-3.129, 1.776, 21.519], [2.224, 5.788, 21.529], [-3.124, 8.465, 21.529], [-0.45, 7.131, 21.525], [-6.454, 5.117, 23.328], [-3.798, 3.793, 23.324], [-1.117, 2.458, 23.315], [-3.786, 10.484, 23.351], [-1.116, 9.137, 23.352], [1.552, 7.79, 23.328], [-5.135, 7.78, 23.314], [-2.454, 6.439, 23.302], [0.206, 5.115, 23.333]]}}], "notes_on_the_results": {"notes": ["in cell 1 the two interfaces together are rich in the semiconductor's anions, as the search could choose among a face's endings and add atoms; a real contact with fewer to draw on could have another barrier", "the search could add or remove atoms at the chemical potentials given, as if from a reservoir, and the interface energy includes what that gained; had the two crystals been their only source, with pure elements left over, the same cells would give 1.43 J/m², or less if those elements reacted in turn", "the calculated gap is 0.2 to 0.4 eV narrower than the measured one"]}, "run_times": ["structure search with the learned potential PET-MAD, 3 runs (147 to 167 atoms): 576 to 816 s each on 16 vCPUs (AMD EPYC).", "r²SCAN relaxation in our DFT code, 3 runs (147 to 167 atoms): 253 to 624 s each on 16 vCPUs (Intel Xeon).", "r²SCAN single point in our DFT code (157 atoms): 479 s on 60 vCPUs (AMD EPYC).", "r²SCAN single point in our DFT code, 2 runs (147 to 167 atoms): 203 to 224 s each on 60 vCPUs (AMD EPYC)."]}